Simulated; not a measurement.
{"formula": "Ba3SbN", "space_group": "P6_3/mmc", "property": "point defect", "of": {"defect": "interstitial Sb"}, "method": {"name": "HSE06 supercell at one k-point, with the atoms held where r²SCAN+rVV10 left them after a search in PBEsol, and corrected for its size", "program": "VASP 6.6.1, with our DFT code for the band gap and the permittivities, and pydefect 0.10.1 for the correction"}, "notes": ["Charges from +3 to −3 were calculated, in a supercell of 50 atoms whose images lie 10.0 Å apart. There, at one mean-value k-point, away from Γ, VASP relaxed 32 defect structures with PBEsol, and then, with r²SCAN+rVV10, the best at each charge that the defect held. A relaxation stops, often at its first step in the second functional, once it is predicted to gain under 4 meV more in the first or 8 meV in the second, and that gain is counted. One that runs out of steps may have up to 50 meV left. The size correction (after Kumagai and Oba) uses a static permittivity of 25 to 49 by axis.", "Only its likeliest places were calculated, so a lower one may have been missed. Only the nearest neighbours are listed, so longer bonds may be left out.", "The remaining notes are on the crystal's structure and ground state.", "Without spin–orbit coupling, a narrow gap in r²SCAN+rVV10 of a compound of Sb, Te, Hg or Tl can be too wide as well as too narrow."], "caution": "The crystal's structure or ground state is in some doubt; see the notes after the results.", "values": {"host_band_gap_eV": 1.43, "stable_charges": [1, -1], "transition_levels": [{"charges": "+1/-1", "above_valence_band_eV": 0.44, "below_conduction_band_eV": 0.99}]}, "structure": {"cell": {"a": 7.529, "c": 6.627}, "sites": [["Ba", "6h", 0.8396, 0.6792, 0.25], ["Sb", "2c", "1/3", "2/3", 0.25], ["N", "2a", 0, 0, 0]], "relaxed_in": "r²SCAN+rVV10", "starting_structure": "a calculated one from the Materials Project"}, "ground_state": {"method": "r²SCAN+rVV10", "program": "our DFT code", "energy_above_hull_meV_per_atom": 0, "magnetic_order": "none"}, "notes_on_the_results": {"notes": ["VASP then ran HSE06 on five of the defect's structures and on the perfect cell, with the atoms held. Those are the states that were stable in r²SCAN or might become so, and the hybrid hasn't tested any other charge. The valence-band top is the perfect cell's highest level, moved by r²SCAN's step from its k-point to the true top, and the gap of 1.4 eV is HSE06's by our DFT code. These values leave out spin–orbit coupling, which narrows the ground state's gap by 0.09 eV.", "As the Fermi level rises through the gap, the defect's charge goes from +1 to −1. (+1/−1) lies 0.44 eV above the valence-band top and 0.99 eV below the conduction-band bottom. It takes more than one electron at once (negative U), and there the charge 0 lies 0.35 eV higher.", "Counting from the valence-band top, the study from r²SCAN+rVV10's energies, in the same gap, has (+2/+1) at 0.00 eV; (+1/−1) at 0.38 eV.", "At a charge of −1, it has 1 Sb at 2.70 Å and 1 Ba at 3.29 Å, and one Sb atom has moved 1.1 Å away from it. At a charge of +1, it has 1 N at 2.09 Å, and one N atom has moved 1.1 Å towards it.", "The remaining notes are on the crystal's structure and ground state.", "Learned potentials relaxed some other structures of this formula and put them higher, and DFT didn't calculate them, so one may still be lower."], "on_the_method": {"known_error": "This sort of defect wasn't checked systematically, but donors' levels deeper than 0.1 eV were 0.3 eV from measured ones on average, and anion vacancies' 0.5 eV."}}, "run_times": {"this_property": ["Our DFT code, r²SCAN single point, 2 runs (10 atoms): 8 s (36 k-points) and 11 s (150 k-points) on 4 vCPUs.", "Our DFT code, r²SCAN single point with band energies, 2 runs (10 atoms, 36 k-points): 10 s (bands at 3 k-points) and 16 s (bands at 40 k-points) on 4 vCPUs (AMD EPYC).", "Our DFT code, HSE06 single point with band energies (10 atoms, 4×4×4 k-mesh, bands at 2 k-points): 89 s on 16 vCPUs (AMD EPYC).", "Our DFT code, r²SCAN single point with band energies (10 atoms, 80 k-points, bands at 4 k-points): 9 s on 4 vCPUs (AMD EPYC).", "Our DFT code, r²SCAN DFPT Γ-point phonons, permittivity and Born charges with their ground state (10 atoms, 80 k-points, 252-point k-mesh for the density and further k-points of its own for the field's response): 62 s on 16 vCPUs (AMD EPYC).", "pydefect, finite-size charge corrections, 38 runs: 2 to 3 s each on 4 vCPUs, summing to 80 s.", "Its runs, timed or not, include those on the perfect crystal, and the semilocal search for the defect's structures."]}}